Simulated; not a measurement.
{"formula": "Cu2VO3(PO4)", "space_group": "Cm", "property": "band gap and magnetic moments under pressure", "method": {"name": "r²SCAN, from cells of slightly less and more volume with the shape and atoms relaxed, at 0 K", "program": "dft", "known_error": "In our tests of r²SCAN on nine mostly stiff crystals without moments, the gap's dE/d ln V was on average 1.0 eV from the measured one and its dE/dP 7 meV per GPa, though a soft crystal's error per GPa can be many times that, and those tests say nothing of a magnet's slopes."}, "notes": ["The remaining notes are on the crystal's structure and ground state.", "r²SCAN can choose the wrong magnetic order, or give one to a crystal that really has none."], "caution": "Some of these results are doubtful; see the notes after them.", "values": {"gap_slope_with_pressure_meV_per_GPa": null, "gap_slope_with_log_volume_eV": null, "least_direct_gap_slope_with_log_volume_eV": null, "log_moment_slope_with_log_volume": 0.0, "hydrostatic_bulk_modulus_GPa": 49.0}, "structure": {"cell": {"a": 7.282, "b": 8.116, "c": 4.823, "beta": 112.05}, "sites": [["Cu", "4b", 0, 0.1851, 0], ["V", "2a", 0.3064, 0, 0.5978], ["P", "2a", 0.7028, 0, 0.4132], ["O", "2a", 0.1126, 0, 0.2523], ["O", "2a", 0.5268, 0, 0.5238], ["O", "2a", 0.8929, 0, 0.7058], ["O", "4b", 0.196, 0.3436, 0.2366], ["O", "4b", 0.2968, 0.1659, 0.7964]], "relaxed_in": "r²SCAN", "starting_structure": "a calculated one from the Open Quantum Materials Database"}, "ground_state": {"method": "r²SCAN", "program": "dft", "energy_above_hull_meV_per_atom": 8, "band_gap_eV": 1.41, "magnetic_order": "antiferromagnetic"}, "notes_on_the_results": {"notes": ["With 2% less and more volume (steps of 0.02 in ln V), and the shape and atoms relaxed, in the same magnetic order, the pressure changes by +1.08 and −0.88 GPa, which is a bulk modulus of 49.0 GPa. Each 1% of volume changes a by 0.82%, b by 0.13% and c by 0.28%, and the angles too.", "The r²SCAN gap changes by −86 meV when squeezed and by +48 meV when stretched. Those make no single slope. The squeezed side alone gives a dE/d ln V of 4.29 eV and the stretched side 2.42, and neither counts as a result.", "The least direct gap changes by −55 meV when squeezed and by +40 meV when stretched. Those make no single slope. The squeezed side alone gives a dE/d ln V of 2.75 eV and the stretched side 2.00, and neither counts as a result.", "The integral of the spin density's size, which is 0.17 μB per atom, changes by 0.00% when squeezed and by +0.02% when stretched, so d ln m/d ln V is 0.00.", "The remaining notes are on the crystal's structure and ground state.", "The crystal's relaxation moved far from the starting structure.", "Without a U, the gap in r²SCAN of a compound with moments on an open d shell can be several times too narrow."]}, "run_times": {"this_property": ["r²SCAN relaxation in a fixed cell, 7 runs (22 atoms, 144 k-points, spin-polarised): from 58 s (2 steps) to 2.8 min (7 steps) on 16 vCPUs (AMD EPYC), summing to 14 min.", "r²SCAN single point with band energies, 3 runs (22 atoms, 144 k-points, spin-polarised): from 53 s (bands at 66 k-points) to 66 s (bands at 60 k-points) on 16 vCPUs (AMD EPYC), summing to 2.9 min.", "Together these used 4.5 vCPU-hours."]}}